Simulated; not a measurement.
{"molecule": "AlF3(thf)", "what": "The cross section and rate for the ionisation of trifluoro(tetrahydrofuran)aluminium by electrons, with its polarisability, in the gas", "formula": "C4H8AlF3O", "ligands": {"thf": "tetrahydrofuran"}, "about": "Each species is calculated as one molecule in vacuum, in its lowest form found. Molecules are chosen to fill series, and some have never been made.", "series": ["The ions of MF3(thf), in the gas", "The ions of Al(thf)X3, in the gas", "The ions of AlF3L (L neutral), in the gas"], "method": {"structure": "The lowest form found of the neutral, a singlet, from starts that the learned potential OrbMol-v2 proposed. It was relaxed in ωB97X-D3(BJ), in PySCF.", "cross_section": "The binary-encounter-Bethe (BEB) model of Kim and Rudd (Phys. Rev. A 50, 3954), a formula with no fitted constant, on the binding and kinetic energies of Hartree–Fock orbitals from PySCF 2.15.1. Those are in def2-TZVP. The level with the largest share (95%) of the orbital that ωB97X-D3(BJ)'s ion lacks is moved to ωB97M-V's vertical ionisation energy, as is any that lies above that, and the others keep Hartree–Fock's energies, which are often too deep. The rates depend strongly on those levels, so they're rougher than the peak. It's the total over all the ions that a collision gives, but leaves out excitation followed by autoionisation. Orbitals of like energies are listed together. Atoms beyond Ne have that basis uncontracted, and SBKJC core potentials, after Huo and Kim (Chem. Phys. Lett. 319, 576). Ionisation from those cores is left out.", "on_G₀W₀'s_levels": "The same sum, on ωB97X-D3(BJ)'s orbitals in that basis, with their binding energies from PySCF's G₀W₀ (density-fitted, by analytic continuation), and with no level moved. Each estimates a band of the photoelectron spectrum, without spin–orbit coupling, though beyond about 20 eV a real band often breaks up into satellites. Levels that DFT puts deeper than 40 eV only keep DFT's energies, and are marked so. A level's make-up is Löwdin's, in the free atoms' orbitals.", "dipole_and_polarisability": "ωB97M-V without its VV10 term, in PySCF, with all electrons in x2c-TZVPPall and diffuse functions. The polarisability is the electronic part alone, from the dipole in small static fields."}, "checks_against_measurements": ["On 13 measured peak cross sections of main-group molecules (etchants, CO2 and halides of Si, Ga, Ge and Sn), BEB on Hartree–Fock's levels is off by a mean of 1.54 Å² (20.6%), and it misses the limits that were set beforehand (20% in values, 50% in their differences, and 85% of those with the right sign). Its mean signed error is -9.8%, and its largest is 3.71 Å². Its differences between related molecules are 38% off, and 10 of the 11 that are clearly not zero have the right sign. On those 13, BEB on G₀W₀'s levels is off by 22.7%, and misses the limits too. On 7 more (alcohols, oxides of nitrogen and C2H2), which are too few to judge, the two are off by 12.5% and 20.6%, or 16.1% and 19.5% with a rough value for SiMe4.", "The rates, and the cross sections away from the peak, aren't checked.", "On 240 measured photoelectron bands up to 20 eV, of 50 small closed-shell molecules with no metal (matched in order), G₀W₀ is off by a mean of 0.24 eV (1.6%) and at most 1.0 eV, which passes the limit of 3% that was set beforehand. On 58 measured first bands of closed shells, many with heavy atoms, G₀W₀ is off by a mean of 0.15 eV (1.3%) and at most 0.5 eV, which passes the limit of 3% that was set beforehand. Radicals' aren't checked.", "On 16 measured polarisabilities (of hydrides, halides, three metallocenes and OsO4), ωB97M-V is off by a mean of 0.31 Å³ (3.6%), which passes the limit of 6% that was set beforehand, as do its trends. It had no case like this one, so this counts as unchecked."], "vertical_ionisation_energy_eV": {"ωB97M-V": 11.81, "PBE0-D3(BJ)": 11.54, "r²SCAN-D4": 11.07, "B2GP-PLYP-D3(BJ)": 11.98, "CCSD(T)": 12.07}, "Hartree–Fock_orbitals_[binding_eV,kinetic_eV,electrons]": [[13.6, 49.3, 2, "moved to the ionisation energy"], [14.1, 30.8, 2], [14.5, 36.2, 2], [14.8, 37.4, 2], [15.6, 60.0, 2], [15.6, 85.2, 2], [16.0, 79.5, 4], [16.3, 79.6, 4], [16.5, 65.3, 2], [16.9, 47.1, 2], [17.2, 71.9, 4], [17.5, 35.0, 2], [17.9, 52.4, 2], [18.4, 63.0, 2], [20.2, 34.5, 2], [20.8, 38.8, 2], [23.4, 37.6, 2], [23.7, 41.6, 2], [28.5, 40.1, 2], [30.3, 40.2, 2], [39.6, 67.8, 2], [41.1, 103.6, 6], [307.5, 436.0, 8], [561.8, 794.4, 2], [713.6, 1013.4, 6]], "BEB_cross_section_Å²": {"12 eV": 0.0124, "15 eV": 0.306, "20 eV": 2.47, "30 eV": 7.33, "50 eV": 12.4, "70 eV": 14.2, "100 eV": 14.8, "200 eV": 12.8, "500 eV": 8.04, "1000 eV": 5.02}, "its_peak": {"eV": 96, "Å²": 14.8}, "BEB_rate_coefficient_for_Maxwellian_electrons_m³_per_s": {"kT = 2 eV": {"value": 6.4e-17, "with_the_methods'_highest_and_lowest_ionisation_energies": [5.9e-17, 8e-17]}, "kT = 3 eV": {"value": 8.9e-16, "with_the_methods'_highest_and_lowest_ionisation_energies": [8.6e-16, 1e-15]}, "kT = 5 eV": {"value": 9.2e-15, "with_the_methods'_highest_and_lowest_ionisation_energies": [9.1e-15, 9.7e-15]}, "kT = 10 eV": {"value": 6.9e-14, "with_the_methods'_highest_and_lowest_ionisation_energies": [6.9e-14, 7.1e-14]}}, "on_G₀W₀'s_levels": {"G₀W₀_levels_[binding_eV,kinetic_eV,electrons,make-up]": [[12.3, 56.1, 2, "52% O 2p, 23% H 1s"], [13.5, 43.0, 2, "42% C 2p, 35% H 1s"], [13.7, 87.0, 2, "99% F 2p"], [14.1, 62.1, 4, "53% F 2p, 35% C 2p"], [14.1, 73.9, 6, "77% F 2p"], [14.2, 43.2, 2, "61% C 2p"], [14.5, 79.0, 2, "93% F 2p"], [15.2, 59.4, 2, "42% F 2p, 24% C 2p"], [15.3, 75.0, 4, "84% F 2p"], [15.9, 48.1, 2, "34% C 2p, 27% F 2p"], [16.4, 55.3, 2, "43% F 2p, 25% C 2p"], [16.5, 28.3, 2, "65% C 2p, 30% H 1s"], [16.7, 45.1, 2, "37% C 2p, 33% O 2p"], [18.6, 32.0, 2, "54% C 2p, 22% O 2p"], [19.0, 36.9, 2, "37% C 2p, 33% O 2p"], [21.2, 39.0, 2, "32% C 2p, 28% C 2s"], [21.4, 42.6, 2, "34% C 2s, 26% H 1s"], [25.4, 41.6, 2, "52% C 2s, 20% H 1s"], [26.5, 41.7, 2, "54% C 2s"], [35.0, 90.2, 4, "57% F 2s, 20% O 2s"], [35.1, 100.1, 4, "76% F 2s"], [281.4, 435.5, 8, "99% C 1s", "DFT's"], [525.4, 793.8, 2, "100% O 1s", "DFT's"], [671.9, 1012.9, 6, "100% F 1s", "DFT's"]], "BEB_cross_section_Å²": {"15 eV": 0.494, "20 eV": 3.5, "30 eV": 9.02, "50 eV": 14.5, "70 eV": 16.4, "100 eV": 16.8, "200 eV": 14.4, "500 eV": 8.99, "1000 eV": 5.59}, "its_peak": {"eV": 93, "Å²": 16.9}, "BEB_rate_coefficient_for_Maxwellian_electrons_m³_per_s": {"kT = 2 eV": 8.9e-17, "kT = 3 eV": 1.2e-15, "kT = 5 eV": 1.2e-14, "kT = 10 eV": 8.5e-14}, "agreement": "Its first level, at 12.29 eV, is 4% above ωB97M-V's vertical ionisation energy. Its peak is 14% above that on Hartree–Fock's levels, and its rate at kT = 3 eV is 39% above theirs."}, "in_ωB97M-V": {"dipole_moment_D": 7.27, "mean_polarisability_Å³": 10.4}, "atoms_in_ωB97X-D3(BJ)_Å": "Al 0.000 0.000 0.000; F -0.183 -1.534 -0.609; F -0.624 1.219 -0.953; F 1.401 0.380 0.807; C -3.492 0.673 1.669; C -2.670 1.191 2.853; C -1.252 1.153 2.309; O -1.248 -0.002 1.409; C -2.615 -0.439 1.116; H -3.622 1.465 0.915; H -4.486 0.305 1.959; H -2.769 0.518 3.720; H -2.958 2.204 3.170; H -1.008 2.045 1.711; H -0.466 0.983 3.055; H -2.697 -0.589 0.031; H -2.761 -1.400 1.631", "run_times": ["ωB97X-D3(BJ) relaxations of a neutral species, with its vibrations, and its single points in four functionals and with spin–orbit coupling, and its ions at that structure, its Hartree–Fock orbitals and its dipole in small fields, in PySCF (17 atoms): 782 s on 8 vCPUs (AMD EPYC).", "ωB97X-D3(BJ) single points of a neutral and its cation, with the neutral's Hartree–Fock orbitals and G0W0 levels, in PySCF (17 atoms): 152 s on 8 vCPUs (AMD EPYC)."]}